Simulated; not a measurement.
{"formula": "C4H12Cu3Mo2N2O10", "space_group": "P-1", "property": "magnetic ground state among collinear orders", "method": {"name": "r²SCAN+U+rVV10 (U = 2.7 eV on Mo)", "program": "dft", "known_error": "On oxides and halides with a U in our tests, it told rightly whether a magnet has a net moment or is an antiferromagnet in 158 of 184, missed measured ordered moments by 0.3 μB on average, and gave an order to 10 of 11 that really have none. Its competing phases and elements may have used one too. Put on one zero, their energies agreed within 0.13 meV per atom in nine of ten, but about one magnetic run in fifty ended in another state."}, "notes": ["The moments are spins alone, and a site's is that within a sphere whose radius is about 0.4 of its atom's shortest bond.", "A label such as Cu1 counts that element's sites, in the structure's order.", "r²SCAN binds monovalent Cu in oxides too weakly against divalent Cu and the metal, by about 0.1 eV for each Cu atom in our test against measurement. So it makes Cu₂O unstable against CuO and Cu, though the real one is stable."], "caution": "Some of these results are doubtful; see the notes after them.", "values": {"magnetic_order": "antiferromagnetic", "kind_of_order_is_decided_in_this_method": true, "net_moment_μB_per_formula_unit": 0.0, "site_moments_μB": {"N": [0.04, -0.04], "Cu1": [0.66, -0.66], "Cu2": [0.66, -0.66], "O1": [0.04, -0.04], "O2": [0.06, -0.06], "O4": [0.04, -0.04]}, "list_of_orders": [{"order": "the ground state's order (spins opposed in none of the Cu1–Cu2 pairs at 3.03 Å, all of the Cu2–Cu2 pairs at 3.09 Å, all at 4.86 Å and all at 6.85 Å)", "energy_meV_per_magnetic_atom": -12.0}, {"order": "spins opposed in none of the Cu1–Cu2 pairs at 3.03 Å, all of the Cu2–Cu2 pairs at 3.09 Å, none at 4.86 Å and all at 6.85 Å", "energy_meV_per_magnetic_atom": -11.7}, {"order": "spins opposed in none of the Cu1–Cu2 pairs at 3.03 Å, all of the Cu2–Cu2 pairs at 3.09 Å, all at 4.86 Å and none at 6.85 Å", "energy_meV_per_magnetic_atom": -8.5}, {"order": "spins opposed in all of the Cu1–Cu2 pairs at 3.03 Å, none of the Cu2–Cu2 pairs at 3.09 Å, all at 4.86 Å and all at 6.85 Å", "energy_meV_per_magnetic_atom": -8.3}, {"order": "parallel spins", "energy_meV_per_magnetic_atom": 0}]}, "structure": {"cell": {"a": 5.643, "b": 5.658, "c": 9.355, "alpha": 95.13, "beta": 91.89, "gamma": 100.23}, "sites": [["N", "2i", 0.0943, 0.518, 0.6492], ["H", "2i", 0.0776, 0.824, 0.4379], ["H", "2i", 0.0923, 0.1934, 0.3231], ["H", "2i", 0.242, 0.2138, 0.5759], ["H", "2i", 0.2521, 0.637, 0.6386], ["H", "2i", 0.2904, 0.4033, 0.0953], ["H", "2i", 0.275, 0.4777, 0.3771], ["Cu", "1a", 0, 0, 0], ["Cu", "2i", 0.1253, 0.4631, 0.8569], ["Mo", "2i", 0.4692, 0.9451, 0.1843], ["C", "2i", 0.0906, 0.3002, 0.549], ["C", "2i", 0.1036, 0.3598, 0.3932], ["O", "2i", 0.1256, 0.3546, 0.0545], ["O", "2i", 0.141, 0.904, 0.168], ["O", "2i", 0.361, 0.8348, 0.9158], ["O", "2i", 0.427, 0.337, 0.8253], ["O", "2i", 0.4656, 0.929, 0.6412]], "relaxed_in": "r²SCAN+U+rVV10 (U = 2.7 eV on Mo)", "starting_structure": "a measured one from the Crystallography Open Database"}, "ground_state": {"method": "r²SCAN+U+rVV10", "program": "dft", "energy_above_hull_meV_per_atom": 199}, "notes_on_the_results": {"notes": ["By their coarse meshes of k-points, the list's energies can be several meV off.", "Spins are parallel out to 3.03 Å, and opposed in all of the Cu2–Cu2 pairs at 3.10 Å and in all of the Cu1–Cu2 pairs at 3.41 Å. The spins form alternating (0 1 −2) layers, 0.9 to 1.9 Å apart.", "This is the lowest state found from 19 collinear starts. The list's distances and energies, per Cu, are from rougher runs with fewer k-points, on the structure relaxed from parallel spins. With the two compared states relaxed and with the full k-points, this state lies 12.8 meV per Cu below parallel spins. The list leaves out further states, from −8.4 up.", "The crystal has moments on Cu, which has no U, and in our tests on such compounds the gap in r²SCAN+U+rVV10 was typically a third of HSE06's."]}}